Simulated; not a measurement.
{"formula": "CaCo2Mn4O12", "space_group": "P1", "property": "one free layer's structure and bands, and the energy to peel it off the crystal", "method": {"name": "r²SCAN+U+rVV10 (U = 2.3 eV on Co and 1.7 eV on Mn), with HSE06 for the gap that is marked so", "program": "dft", "known_error": "Layers with moments or a Hubbard U are all but untested against measurement, and in our tests of r²SCAN+rVV10 on others its exfoliation energies lay within the wide scatter of measurements for three crystals and 35% under the one measurement for a fourth, the gaps of 11 monolayers were on average a fifth narrower than tunnelling spectra give on a substrate (which itself narrows them), and the ionisation energies of three dichalcogenides were within 0.15 eV of the usual values on a substrate, so that with the narrow gaps their affinities came out 0.4 to 0.6 eV too large, while wide-gap BN's ionisation energy was 1.5 eV too small. Those tests were all without HSE06."}, "notes": ["Here k is in the reciprocal vectors of the layer's cell.", "The layer's gap and levels depend on the Hubbard U, and on the program: in our tests on three such layers, two programs' gaps differed by 0.03 to 0.5 eV.", "The layer's values leave out spin–orbit coupling.", "The free layer keeps the order of spins that it has within the crystal, and no other was tried.", "The shortest contact between the crystal's layers is O–O.", "The layer was relaxed with about 14 Å of vacuum between its images, keeping its symmetry, and wasn't tested for distortions or unstable vibrations. Its cell is converged to about 0.3% by its stress, with any steps made between relaxations in fixed cells.", "The space group and the ground state are the bulk crystal's, as are the sizes of the errors in the later notes, though their warnings about the method hold for the layer too.", "The remaining notes are on the crystal's structure and ground state.", "In our tests on oxides, the gap in r²SCAN with a U missed measured ones by 0.5 eV on average, and was about as often too wide as too narrow.", "r²SCAN+U+rVV10 can choose the wrong magnetic order, or give one to a crystal that really has none."], "caution": "Some of these results are doubtful; see the notes after them.", "values": {"exfoliation_energy_meV_per_Å2": 23.6, "exfoliation_energy_meV_per_atom": 26, "layer_band_gap_eV": 2.45, "layer_gap_is_direct": false, "layer_least_direct_gap_within_one_spin_eV": 2.59, "layer_valence_top_at": "a point near k = (0.19, −0.29)", "layer_conduction_bottom_at": "a point near k = (0.56, −0.26)", "layer_band_gap_hse06_eV": 3.71, "layer_ionisation_energy_eV": 8.74, "layer_electron_affinity_eV": 6.29, "layer_magnetic_order": "ferromagnetic", "layer_net_moment_μB_per_formula_unit": 12.0, "layer_thickness_between_outermost_nuclei_Å": 7.38, "layer_strain_when_freed_percent": 0.0, "layer_spacing_in_the_crystal_Å": 9.89, "shortest_contact_between_layers_Å": 3.0}, "structure": {"free_layer": {"layer_group_in_its_standard_setting": "c211", "cell": {"a": 4.897, "b": 4.897, "gamma": 119.96}, "columns": ["element", "x", "y", "height_Å", "moment_within_its_sphere_μB"], "atoms": [["Ca", 0.9987, 0.9987, 0.0, 0.0], ["Co", 0.9993, 0.3219, -2.727, 0.05], ["Co", 0.3218, 0.9994, 2.727, 0.05], ["Mn", 0.334, 0.987, -2.774, 2.62], ["Mn", 0.6646, 0.6522, -2.774, 2.62], ["Mn", 0.6521, 0.6646, 2.774, 2.62], ["Mn", 0.9869, 0.3341, 2.774, 2.62], ["O", 0.3328, 0.6542, -3.692, -0.02], ["O", 0.6658, 0.3207, -3.692, -0.02], ["O", 0.9992, 0.987, -3.687, -0.05], ["O", 0.332, 0.3171, -1.725, -0.01], ["O", 0.6667, 0.9846, -1.725, -0.01], ["O", 0.9994, 0.6615, -1.719, -0.01], ["O", 0.6614, 0.9994, 1.718, -0.01], ["O", 0.3171, 0.332, 1.725, -0.01], ["O", 0.9846, 0.6668, 1.726, -0.01], ["O", 0.9869, 0.9993, 3.687, -0.05], ["O", 0.3207, 0.6658, 3.692, -0.02], ["O", 0.6542, 0.3328, 3.692, -0.02]], "relaxed_in": "r²SCAN+U+rVV10 (U = 2.3 eV on Co and 1.7 eV on Mn)"}, "bulk_crystal": {"cell": {"a": 4.897, "b": 4.9, "c": 10.028, "alpha": 80.64, "beta": 84.84, "gamma": 59.98}, "sites": [["Ca", "1a", 0.0059, 0.0043, -0.0018], ["Co", "1a", 0.3348, 0.7696, 0.7226], ["Co", "1a", 0.6769, 0.9152, 0.2735], ["Mn", "1a", 0.0118, 0.2484, 0.2783], ["Mn", "1a", 0.3464, 0.579, 0.2783], ["Mn", "1a", 0.6653, 0.1059, 0.718], ["Mn", "1a", 0.9998, 0.4408, 0.718], ["O", "1a", 0.0167, 0.615, 0.1722], ["O", "1a", 0.0092, 0.8842, 0.3704], ["O", "1a", 0.3359, 0.4685, 0.6253], ["O", "1a", 0.3278, 0.0742, 0.8239], ["O", "1a", 0.3399, 0.9478, 0.1716], ["O", "1a", 0.3424, 0.2174, 0.3709], ["O", "1a", 0.6695, 0.802, 0.6253], ["O", "1a", 0.6718, 0.3974, 0.8246], ["O", "1a", 0.6839, 0.2804, 0.1723], ["O", "1a", 0.6759, 0.5506, 0.3709], ["O", "1a", 1.0023, 0.1355, 0.6258], ["O", "1a", 0.9951, 0.7417, 0.824]], "relaxed_in": "r²SCAN+U+rVV10 (U = 2.3 eV on Co and 1.7 eV on Mn)", "starting_structure": "a calculated one from the Alexandria database"}}, "ground_state": {"method": "r²SCAN+U+rVV10", "program": "dft", "energy_above_hull_meV_per_atom": 56, "magnetic_order": "ferromagnetic", "kind_of_order_is_decided_in_this_method": false}, "notes_on_the_results": {"notes": ["Where the edges lie is less sure than the gap, since other valleys may come close.", "In HSE06, by the DFT code, at the same positions and without spin–orbit coupling, the layer's gap is 3.71 eV. If this gap lies between the filled and the empty d levels of Co, HSE06 may overstate it, since in pyrite it sets such levels over 1 eV farther apart than GW does (Zhang and Jiang, 2021, Front. Chem. 9, 747972). The crystal's gap in HSE06 is 3.30 eV.", "The remaining notes are on the crystal's structure and ground state.", "The crystal's relaxation moved far from the starting structure.", "The magnetic order is undecided, since the lowest states are too close to rank with confidence."]}, "run_times": {"this_property": ["r²SCAN+U+rVV10 single point, 8 runs (19 atoms, spin-polarised): from 22 s (75 k-points) to 38 s (25 k-points, cell with vacuum) on 16 vCPUs (AMD EPYC), summing to 4.0 min.", "r²SCAN+U+rVV10 relaxation in a fixed cell, 4 runs (19 atoms, 25 k-points, spin-polarised, cell with vacuum): from 29 s to 42 s (both of those: 4 steps) on 16 vCPUs (AMD EPYC), summing to 2.3 min.", "r²SCAN+U+rVV10 single point with band energies, 2 runs (19 atoms, 25 k-points, spin-polarised, cell with vacuum): 67 s (bands at 104 k-points) and 1.7 min (bands at 105 k-points) on 16 vCPUs (AMD EPYC).", "HSE06 single point with band energies (19 atoms, 25 k-points, bands at 9 k-points, spin-polarised, cell with vacuum): 95 s on 32 vCPUs (AMD EPYC).", "HSE06 single point with band energies (19 atoms, 50 k-points, bands at 10 k-points, spin-polarised): 95 s on 16 vCPUs (AMD EPYC).", "Together these used 3.7 vCPU-hours."]}}